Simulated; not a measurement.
{"formula": "BaMgF4", "space_group": "Cmcm", "property": "surface energy and band edges", "of": {"face": "(0 0 1)", "termination": "half a plane of F, with BaMgF at 1.44 Å beneath it as cut"}, "method": {"name": "r²SCAN on a slab, with HSE06 for the band edges that are marked so", "program": "dft", "known_error": "In our tests on ten faces, ionisation energies were on average 0.4 eV off in HSE06 and 0.8 in r²SCAN, and up to 1.1 and 1.7 too low (MgO), and seven faces' affinities 0.3 and 0.4 eV off on average, and up to 0.9 and 1.2; the surface energy is untested."}, "notes": ["The band edges are the crystal's own, and leave out the face's states in the gap.", "The cut leaves half of one plane on each side, and a face that ends in a whole plane can have very different values.", "The cut breaks 23.6 Ba–F (2.64 to 3.25 Å) and 6.8 Mg–F (1.93 to 1.94 Å) bonds per nm², for the two new faces together.", "The slab is bare and stoichiometric. A learned potential (PET-OMat) chose its cut and starting positions, from which r²SCAN relaxed it, with its middle held. A reconstruction may have been missed.", "The remaining notes are on the crystal's structure and ground state.", "A real form can lie above another if it is made at high pressure or temperature. DFT can also misrank two forms, as r²SCAN puts rutile above anatase, and hcp Co above bcc.", "The gap of a halide in r²SCAN is typically 25 to 35% too narrow, by our tests."], "caution": "Some of these results are doubtful; see the notes after them.", "structure": {"cell": {"a": 4.153, "b": 14.263, "c": 5.751}, "sites": [["Ba", "4c", 0, 0.3563, 0.25], ["Mg", "4c", 0, 0.0914, 0.25], ["F", "4a", 0, 0, 0], ["F", "4c", 0, 0.5843, 0.25], ["F", "8f", 0, 0.1869, 0.0114]], "relaxed_in": "r²SCAN", "starting_structure": "a calculated one from the Materials Project", "slab": {"atoms": 72, "thickness_A": 17.3, "surface_cell": {"a": 4.15, "b": 14.26, "gamma": 90.0}}}, "values": {"surface_energy_J_per_m2": null, "ionisation_energy_eV": 8.65, "electron_affinity_eV": 0.49, "ionisation_energy_hse06_eV": 9.72, "electron_affinity_hse06_eV": 0.3, "gap_at_face_eV": 6.8, "filled_surface_states_above_valence_top_eV": 0.61, "empty_surface_states_below_conduction_bottom_eV": 0.74, "tensile_surface_stress_averaged_over_directions_N_per_m": 1.2, "outer_atoms_move_out_from_slab_middle_A": {"F": {"least": -0.51, "greatest": -0.03}}}, "ground_state": {"method": "r²SCAN", "program": "dft", "energy_above_hull_meV_per_atom": 12, "magnetic_order": "none"}, "notes_on_the_results": {"notes": ["Relaxed in a learned potential, the crystal would itself distort in this face's cell. That may have lowered the surface energy by up to 0.06 J/m², so it isn't given as a value. The slab's free planes may have distorted too, so its other values are less sure.", "Relaxing forms new Mg–F bonds of 2.00 Å in place of severed ones.", "It moves F atoms by up to 2.2 Å, so the values are of a face that has rearranged, and may no longer end as it was cut.", "The lowest of the face's empty states lies only 1.23 eV under the vacuum level, and so may reach well outside the face.", "The gap is wider than any in our tests, so the band edges may be off by more than in those.", "The remaining notes are on the crystal's structure and ground state.", "Another structure of this formula, a measured one (COD 2104451) in space group Cmc2_1, lies 8 meV per atom below the crystal."]}, "run_times": {"this_property": ["The learned potential PET-OMat, first guess at the structure, which DFT may not use (12 atoms): 10 s on 4 vCPUs (AMD EPYC).", "The learned potential PET-OMat, screening and relaxations of candidate slabs, 4 runs (at most 128 atoms): from 1.8 min (1 face) to 12 min (15 faces) on 16 vCPUs (AMD EPYC), summing to 21 min.", "r²SCAN relaxation in a fixed cell, 8 runs (cell with vacuum): from 15 s (36 atoms, 9 k-points, 4 steps) to 50 s (72 atoms, 8 k-points, 8 steps) on 16 vCPUs (AMD EPYC), summing to 4.3 min.", "r²SCAN single point, 8 runs (cell with vacuum): from 14 s (36 atoms, 12 k-points) to 48 s (96 atoms, 8 k-points) on 16 vCPUs (AMD EPYC), summing to 3.2 min.", "r²SCAN single point, 6 runs: from 12 s (12 atoms, 96 k-points) to 27 s (36 atoms, 6 k-points, cell with vacuum) on 4 vCPUs (AMD EPYC), summing to 1.9 min.", "r²SCAN single point with band energies, 4 runs (cell with vacuum): from 50 s (60 atoms, 12 k-points, bands at 22 k-points) to 2.2 min (96 atoms, 8 k-points, bands at 18 k-points) on 16 vCPUs (AMD EPYC), summing to 5.5 min.", "r²SCAN single point with band energies, 2 runs (12 atoms, bands at 1 k-point): 8 s (36 k-points) and 8 s (48 k-points) on 4 vCPUs (AMD EPYC).", "HSE06 single point with band energies (12 atoms, 36 k-points, bands at 1 k-point): 9 s on 16 vCPUs (AMD EPYC).", "HSE06 single point, 3 runs (cell with vacuum): from 31 s (48 atoms, 3 k-points) to 43 s (60 atoms, 3 k-points) on 16 vCPUs (AMD EPYC), summing to 1.9 min.", "Together these used 9.7 vCPU-hours.", "These runs were for 4 cuts of its faces together."]}}